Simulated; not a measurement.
{"formula": "GaVF6", "space_group": "R-3", "property": "electronic permittivity and Born charges", "method": {"name": "HSE06 perturbation theory, with the ions held, on the structure from r²SCAN+U (U = 1 eV on V), in its magnetic order", "program": "dft", "known_error": "In our tests of HSE06 on 15 magnetic insulators, beside four in which it gave no value or didn't finish, the electronic permittivity was typically 6% from the measured one, and no crystal's mean error was much over 10%, except in two compounds of Eu, whose values were 20 and 51% too high."}, "notes": ["The indices and the reflectance, at normal incidence, hold well below the gap and above the vibrations, and the polarisability is by Clausius and Mossotti's relation. A single permittivity is a mean over directions, and the single index and the reflectance follow from the mean electronic permittivity. The principal indices are listed lowest first, and the birefringence is their spread.", "Tensors have x along a and y in the plane of a and b, and a Born tensor is that of the atom at its site's listed position, with a row for each direction of the field.", "The structure's stability wasn't tested in HSE06.", "The remaining notes are on the crystal's structure and ground state.", "In our tests on five chlorides and bromides, the gap in r²SCAN with a U was up to 1.5 eV too narrow. We have tested no fluoride, whose gap may be several eV too narrow.", "r²SCAN+U can choose the wrong magnetic order, or give one to a crystal that really has none."], "caution": "The crystal's structure or ground state is in some doubt; see the notes after the results.", "values": {"electronic_permittivity": 2.3, "refractive_index": 1.52, "principal_refractive_indices": [1.514, 1.514, 1.523], "birefringence": 0.009, "reflectance_below_the_gap": 0.042, "electronic_polarisability_Å3_per_formula_unit": 6.94, "electronic_permittivity_tensor": [[2.29, 0, 0], [0, 2.29, 0], [0, 0, 2.32]], "born_charges_e": [{"site": "Ga", "mean": 3.41, "tensor": [[3.36, 0.4, 0], [-0.4, 3.36, 0], [0, 0, 3.52]]}, {"site": "V", "mean": 3.47, "tensor": [[3.41, -0.29, 0], [0.29, 3.41, 0], [0, 0, 3.59]]}, {"site": "F", "mean": -1.15, "tensor": [[-1.41, -0.35, 0.61], [-0.31, -0.85, 0.29], [0.61, 0.29, -1.19]]}]}, "structure": {"cell": {"a": 5.007, "c": 13.29}, "sites": [["Ga", "3a", 0, 0, 0], ["V", "3b", 0, 0, 0.5], ["F", "18f", 0.005, 0.3834, 0.7486]], "relaxed_in": "r²SCAN+U (U = 1 eV on V)", "starting_structure": "a calculated one from the Alexandria database"}, "ground_state": {"method": "r²SCAN+U", "program": "dft", "energy_above_hull_meV_per_atom": 0, "magnetic_order": "ferromagnetic", "kind_of_order_is_decided_in_this_method": false}, "notes_on_the_results": {"notes": ["The remaining notes are on the crystal's structure and ground state.", "The magnetic order is undecided, since the lowest states are too close to rank with confidence."]}, "run_times": {"this_property": ["HSE06 single point (8 atoms, 4×4×4 k-mesh, spin-polarised): 65 s on 16 vCPUs (Intel Xeon).", "HSE06 DFPT permittivity and Born charges with their ground state (8 atoms, 4×4×4 k-mesh, further k-points of its own for the field's response, spin-polarised): 2.9 min on 16 vCPUs (Intel Xeon).", "Together these used 64 vCPU-minutes."]}}